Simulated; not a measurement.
{"series": "on hydroxylated monoclinic HfO₂(-111), with 2.3 terminal OH and 2.3 bridging OH per nm²: SiH₃L binds at O–H and loses L as HL", "what_changes": "the ligand L", "about": "These values are gathered from the members' own records, and the series may have further members that aren't given here. A pair of members is compared in the methods that have both. The methods disagree on it if two put it in opposite orders, each by more than any stated margin, and it's otherwise too close to tell if one is within that margin. Signs are counted likewise. A percentage is null where the mean size is within the margin. Agreement between methods doesn't show that they're right.", "quantities": [{"quantity": "the largest rise on the whole way from the reactants to the products, any desorption included, in eV", "methods_and_checks": ["Plane-wave PAW DFT on slabs in VASP 6.6.1, with no zero-point terms. A learned potential proposed the structures, r²SCAN+rVV10 converged them, and any other method is a single point on those. This sort of step missed our check against measurements. Against 4 measured apparent activation energies, of silanes with silica's OH and of water with Al–CH₃, with zero-point terms added, r²SCAN+rVV10 was off by 0.27 eV on average (31% of their mean size), and too low in 2. On the same structures the error was 0.26 eV (30%) in HSE06-D3(BJ), 0.28 eV (33%) in rev-vdW-DF2, 0.48 eV (56%) in RPBE. Of 5 differences over 0.3 eV between those cases, r²SCAN+rVV10 had the right sign in 3, and was off by 0.45 eV (55%) on average. One reference was measured in supercritical CO₂, and one is our slope through two measured rates. No barrier of a metal precursor, or on a nitride, was checked. As a rough test of energies, one molecule's ligand exchanges in r²SCAN+rVV10 released this share of a whole cycle's measured heat, which includes the film's condensation: 72% for Al₂O₃. These checks, and any counts of repeated searches, are from calculations in our DFT code, another code. On our DFT code's structures for 81 cases, VASP's barriers and energies differed from that code's by a mean 0.016 eV in r²SCAN+rVV10 (1.4% of their mean size), by 0.009 eV or less in HSE06-D3(BJ) and RPBE (under 1%), and by 0.031 eV in rev-vdW-DF2 (3%). In the 38 quickest of 64 cases that were repeated whole, r²SCAN+rVV10's values differed by a median 0.013 eV (1%). But three of those searches ended with another path or site, and had values up to fourfold, or 1.5 eV, apart. RPBE has no dispersion term, so can put a state that dispersion binds, as it does a large adsorbed molecule, far too high. The methods' agreement is therefore also counted without it."], "members": [{"member": "Cl", "note": "Its own record lists a doubt. In its adsorbed state a bond of the gas is already over 20% longer.", "r²SCAN+rVV10": 1.71, "HSE06-D3(BJ)": 1.81, "rev-vdW-DF2": 1.5, "RPBE": 1.03}, {"member": "NsBu₂", "note": "No path was found."}, {"member": "SiH₃", "r²SCAN+rVV10": 0.75, "HSE06-D3(BJ)": 0.73, "rev-vdW-DF2": 0.77, "RPBE": 1.17}], "agreement": {"margin": 0.03, "all methods but RPBE": {"on_each_member's_sign": {"agree": 2, "disagree": 0}, "on_each_pair's_order": {"agree": 1, "disagree": 0}}, "all methods": {"on_each_member's_sign": {"agree": 2, "disagree": 0}, "on_each_pair's_order": {"agree": 0, "disagree": 1}}, "HSE06-D3(BJ) against r²SCAN+rVV10": {"on_each_member's_sign": {"agree": 2, "disagree": 0}, "on_each_pair's_order": {"agree": 1, "disagree": 0}, "mean_difference": 0.04, "mean_absolute_difference_as_percent_of_the_mean_size": 4.9, "mean_absolute_difference_in_changes_between_members_as_percent_of_their_mean_size": 12.5}, "rev-vdW-DF2 against r²SCAN+rVV10": {"on_each_member's_sign": {"agree": 2, "disagree": 0}, "on_each_pair's_order": {"agree": 1, "disagree": 0}, "mean_difference": -0.095, "mean_absolute_difference_as_percent_of_the_mean_size": 9.3, "mean_absolute_difference_in_changes_between_members_as_percent_of_their_mean_size": 24.0}, "RPBE against r²SCAN+rVV10": {"on_each_member's_sign": {"agree": 2, "disagree": 0}, "on_each_pair's_order": {"agree": 0, "disagree": 1}, "mean_difference": -0.13, "mean_absolute_difference_as_percent_of_the_mean_size": 44.7, "mean_absolute_difference_in_changes_between_members_as_percent_of_their_mean_size": 114.6}}}, {"quantity": "the adsorption energy, in eV", "methods_and_checks": ["Plane-wave PAW DFT on slabs in VASP 6.6.1, with no zero-point terms. A learned potential proposed the structures, r²SCAN+rVV10 converged them, and any other method is a single point on those. This sort of step missed our check against measurements. Against 4 measured apparent activation energies, of silanes with silica's OH and of water with Al–CH₃, with zero-point terms added, r²SCAN+rVV10 was off by 0.27 eV on average (31% of their mean size), and too low in 2. On the same structures the error was 0.26 eV (30%) in HSE06-D3(BJ), 0.28 eV (33%) in rev-vdW-DF2, 0.48 eV (56%) in RPBE. Of 5 differences over 0.3 eV between those cases, r²SCAN+rVV10 had the right sign in 3, and was off by 0.45 eV (55%) on average. One reference was measured in supercritical CO₂, and one is our slope through two measured rates. No barrier of a metal precursor, or on a nitride, was checked. As a rough test of energies, one molecule's ligand exchanges in r²SCAN+rVV10 released this share of a whole cycle's measured heat, which includes the film's condensation: 72% for Al₂O₃. These checks, and any counts of repeated searches, are from calculations in our DFT code, another code. On our DFT code's structures for 81 cases, VASP's barriers and energies differed from that code's by a mean 0.016 eV in r²SCAN+rVV10 (1.4% of their mean size), by 0.009 eV or less in HSE06-D3(BJ) and RPBE (under 1%), and by 0.031 eV in rev-vdW-DF2 (3%). In the 38 quickest of 64 cases that were repeated whole, r²SCAN+rVV10's values differed by a median 0.013 eV (1%). But three of those searches ended with another path or site, and had values up to fourfold, or 1.5 eV, apart. RPBE has no dispersion term, so can put a state that dispersion binds, as it does a large adsorbed molecule, far too high. The methods' agreement is therefore also counted without it."], "members": [{"member": "Cl", "note": "Its own record lists a doubt. In its adsorbed state a bond of the gas is already over 20% longer.", "r²SCAN+rVV10": -1.47, "HSE06-D3(BJ)": -1.63, "rev-vdW-DF2": -1.19, "RPBE": -0.07}, {"member": "NsBu₂", "note": "Its own record lists a doubt.", "r²SCAN+rVV10": -1.12, "HSE06-D3(BJ)": -1.28, "rev-vdW-DF2": -0.95, "RPBE": 0.34}, {"member": "SiH₃", "r²SCAN+rVV10": -0.74, "HSE06-D3(BJ)": -0.87, "rev-vdW-DF2": -0.65, "RPBE": 0.27}], "agreement": {"margin": 0.03, "all methods but RPBE": {"on_each_member's_sign": {"agree": 3, "disagree": 0}, "on_each_pair's_order": {"agree": 3, "disagree": 0}}, "all methods": {"on_each_member's_sign": {"agree": 1, "disagree": 2}, "on_each_pair's_order": {"agree": 2, "disagree": 1}}, "HSE06-D3(BJ) against r²SCAN+rVV10": {"on_each_member's_sign": {"agree": 3, "disagree": 0}, "on_each_pair's_order": {"agree": 3, "disagree": 0}, "mean_difference": -0.15, "mean_absolute_difference_as_percent_of_the_mean_size": 13.5, "mean_absolute_difference_in_changes_between_members_as_percent_of_their_mean_size": 4.1}, "rev-vdW-DF2 against r²SCAN+rVV10": {"on_each_member's_sign": {"agree": 3, "disagree": 0}, "on_each_pair's_order": {"agree": 3, "disagree": 0}, "mean_difference": 0.18, "mean_absolute_difference_as_percent_of_the_mean_size": 16.2, "mean_absolute_difference_in_changes_between_members_as_percent_of_their_mean_size": 26.0}, "RPBE against r²SCAN+rVV10": {"on_each_member's_sign": {"agree": 1, "disagree": 2}, "on_each_pair's_order": {"agree": 2, "disagree": 1}, "mean_difference": 1.29, "mean_absolute_difference_as_percent_of_the_mean_size": 116.2, "mean_absolute_difference_in_changes_between_members_as_percent_of_their_mean_size": 61.6}}}, {"quantity": "the reaction energy, in eV", "methods_and_checks": ["Plane-wave PAW DFT on slabs in VASP 6.6.1, with no zero-point terms. A learned potential proposed the structures, r²SCAN+rVV10 converged them, and any other method is a single point on those. This sort of step missed our check against measurements. Against 4 measured apparent activation energies, of silanes with silica's OH and of water with Al–CH₃, with zero-point terms added, r²SCAN+rVV10 was off by 0.27 eV on average (31% of their mean size), and too low in 2. On the same structures the error was 0.26 eV (30%) in HSE06-D3(BJ), 0.28 eV (33%) in rev-vdW-DF2, 0.48 eV (56%) in RPBE. Of 5 differences over 0.3 eV between those cases, r²SCAN+rVV10 had the right sign in 3, and was off by 0.45 eV (55%) on average. One reference was measured in supercritical CO₂, and one is our slope through two measured rates. No barrier of a metal precursor, or on a nitride, was checked. As a rough test of energies, one molecule's ligand exchanges in r²SCAN+rVV10 released this share of a whole cycle's measured heat, which includes the film's condensation: 72% for Al₂O₃. These checks, and any counts of repeated searches, are from calculations in our DFT code, another code. On our DFT code's structures for 81 cases, VASP's barriers and energies differed from that code's by a mean 0.016 eV in r²SCAN+rVV10 (1.4% of their mean size), by 0.009 eV or less in HSE06-D3(BJ) and RPBE (under 1%), and by 0.031 eV in rev-vdW-DF2 (3%). In the 38 quickest of 64 cases that were repeated whole, r²SCAN+rVV10's values differed by a median 0.013 eV (1%). But three of those searches ended with another path or site, and had values up to fourfold, or 1.5 eV, apart. RPBE has no dispersion term, so can put a state that dispersion binds, as it does a large adsorbed molecule, far too high. The methods' agreement is therefore also counted without it."], "members": [{"member": "Cl", "note": "Its own record lists a doubt. In RPBE another of its products lies lower. In its adsorbed state a bond of the gas is already over 20% longer.", "r²SCAN+rVV10": -0.44, "HSE06-D3(BJ)": -0.6, "rev-vdW-DF2": -0.21, "RPBE": 0.44}, {"member": "NsBu₂", "note": "Its own record lists a doubt. In rev-vdW-DF2 and RPBE another of its products lies lower.", "r²SCAN+rVV10": -1.06, "HSE06-D3(BJ)": -1.21, "rev-vdW-DF2": -0.79, "RPBE": -0.44}, {"member": "SiH₃", "note": "In rev-vdW-DF2 and RPBE another of its products lies lower.", "r²SCAN+rVV10": -1.35, "HSE06-D3(BJ)": -1.42, "rev-vdW-DF2": -1.06, "RPBE": -0.36}], "agreement": {"margin": 0.03, "all methods but RPBE": {"on_each_member's_sign": {"agree": 3, "disagree": 0}, "on_each_pair's_order": {"agree": 3, "disagree": 0}}, "all methods": {"on_each_member's_sign": {"agree": 2, "disagree": 1}, "on_each_pair's_order": {"agree": 2, "disagree": 1}}, "HSE06-D3(BJ) against r²SCAN+rVV10": {"on_each_member's_sign": {"agree": 3, "disagree": 0}, "on_each_pair's_order": {"agree": 3, "disagree": 0}, "mean_difference": -0.127, "mean_absolute_difference_as_percent_of_the_mean_size": 13.3, "mean_absolute_difference_in_changes_between_members_as_percent_of_their_mean_size": 9.9}, "rev-vdW-DF2 against r²SCAN+rVV10": {"on_each_member's_sign": {"agree": 3, "disagree": 0}, "on_each_pair's_order": {"agree": 3, "disagree": 0}, "mean_difference": 0.263, "mean_absolute_difference_as_percent_of_the_mean_size": 27.7, "mean_absolute_difference_in_changes_between_members_as_percent_of_their_mean_size": 6.6}, "RPBE against r²SCAN+rVV10": {"on_each_member's_sign": {"agree": 2, "disagree": 1}, "on_each_pair's_order": {"agree": 2, "disagree": 1}, "mean_difference": 0.83, "mean_absolute_difference_as_percent_of_the_mean_size": 87.4, "mean_absolute_difference_in_changes_between_members_as_percent_of_their_mean_size": 40.7}}}]}